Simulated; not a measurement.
{"formula": "GdCu4Ag", "space_group": "F-43m", "property": "magnetic moments under pressure", "method": {"name": "r²SCAN, from cells of slightly less and more volume with the shape and atoms relaxed, at 0 K", "program": "dft", "known_error": "In our tests of r²SCAN on three strongly magnetic metals, the net moment's fall with pressure was within 12% of the measured one in two of them, but three times too small in YFe₂, and in 29 crystals whose d ln m/d ln V was 1 or more, another meta-GGA found no magnetic order in half, and typically differed by a factor of two in the rest."}, "notes": ["The remaining notes are on the crystal's structure and ground state.", "r²SCAN can choose the wrong magnetic order in a metal."], "caution": "Some of these results are doubtful; see the notes after them.", "structure": {"cell": {"a": 7.114}, "sites": [["Gd", "4a", 0, 0, 0], ["Cu", "16e", 0.6237, 0.6237, 0.6237], ["Ag", "4c", 0.25, 0.25, 0.25]], "relaxed_in": "r²SCAN", "starting_structure": "a calculated one from the Open Quantum Materials Database"}, "values": {"log_moment_slope_with_log_volume": 0.05, "hydrostatic_bulk_modulus_GPa": 117}, "ground_state": {"method": "r²SCAN", "program": "dft", "energy_above_hull_meV_per_atom": 0, "magnetic_order": "antiferromagnetic", "kind_of_order_is_decided_in_this_method": false}, "notes_on_the_results": {"notes": ["With 2% less and more volume (steps of 0.02 in ln V), and the shape and atoms relaxed, in the same magnetic order, the pressure changes by +2.45 and −2.22 GPa, which is a bulk modulus of 117 GPa.", "The integral of the spin density's size, which is 1.23 μB per atom, changes by −0.10% when squeezed and by +0.10% when stretched, so d ln m/d ln V is 0.05.", "Its elastic constants didn't settle whether the structure is mechanically stable, and these results are for it with its symmetry kept.", "The remaining notes are on the crystal's structure and ground state.", "The magnetic order is undecided, since the lowest states are too close to rank with confidence."]}, "run_times": {"this_property": ["r²SCAN relaxation in a fixed cell, 7 runs (12 atoms, 490 k-points, spin-polarised): from 35 s (1 step) to 68 s (3 steps) on 16 vCPUs (AMD EPYC), summing to 5.9 min."]}}